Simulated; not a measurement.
{"formula": "SrZr5N7", "space_group": "Cmcm", "property": "relaxed structure and formation energy", "method": {"name": "r²SCAN", "program": "dft", "known_error": "On compounds other than oxides and halides in our tests, it missed measured formation enthalpies by 0.06 eV per atom and volumes by 1.6% on average. Its competing phases and elements may have used any of our builds. Put on one zero, their energies agreed within 0.13 meV per atom in nine of ten, but about one magnetic run in fifty ended in another state."}, "notes": ["A learned potential took the relaxation's first steps, and DFT finished it. No distortion of lower symmetry was looked for, except any that an order of spins or orbitals brings, so the crystal may be unstable against one.", "The hull is built from a list of measured and predicted phases of these elements, in the same method. Most of those were relaxed by a learned potential and then loosely by DFT, which in a few left the potential's cell as it was.", "In our tests the cohesive energies of 22 transition metals missed by 0.4 eV per atom on average, and a compound carries its elements' errors in proportion.", "The states at the Fermi level are averaged over about 0.1 eV.", "A label such as Zr1 counts that element's sites, in the structure's order.", "The formation energy is relative to fcc Sr (ferromagnetic in r²SCAN, unlike the real metal; the moments lower that metal by about 8 meV per Sr atom), ω-Zr (lower in r²SCAN than its usual form) and N₂ molecules.", "Our list of phases has no other structure of this formula, so none was compared."], "values": {"formation_energy_eV_per_atom": -1.799, "energy_above_hull_meV_per_atom": 0, "cohesive_energy_eV_per_atom": 6.7, "band_gap_eV": 0.0, "states_at_fermi_level_per_eV_per_atom": 0.13, "unenhanced_sommerfeld_coefficient_mJ_per_K2_per_mol_of_atoms": 0.3, "density_g_per_cm3": 6.19, "volume_Å3_per_atom": 13.24, "magnetic_order": "none", "dimensions_of_bonding": 3, "is_polar": false, "nearest_neighbours_Å": {"Zr–N": 2.02, "Sr–N": 2.51}, "neighbours": {"Sr": "8 N (2 at 2.51, 4 at 2.68 and 2 at 3.21 Å) [1 more N at 3.48 Å]", "Zr1": "6 N (2 at 2.26 and 4 at 2.27 Å) and 12 Zr at 3.21 to 3.47 Å [ZrN₆ octahedron]", "Zr2": "6 N (1 at 2.04 and 5 at 2.28 to 2.43 Å) and 10 Zr at 3.21 to 3.44 Å [ZrN₆ octahedron, uneven bonds, angles 83 to 100°]", "Zr3": "6 N (5 at 2.02 to 2.33 and 1 at 2.68 Å), 8 Zr at 3.23 to 3.75 Å and 3 Sr (1 at 3.33 and 2 at 3.63 Å) [ZrN₆ octahedron, uneven bonds, angles 78 to 102°]", "N1": "2 Zr at 2.02 Å (137° apart) and 2 Sr at 2.51 Å", "N2": "5 Zr (1 at 2.26, 2 at 2.29 and 2 at 2.33 Å) and 1 Sr at 3.21 Å", "N3": "3 Zr (1 at 2.04 and 2 at 2.18 Å) and 2 Sr at 2.68 Å", "N4": "6 Zr at 2.27 to 2.68 Å"}, "shortest_distances_of_other_pairs_Å": {"Sr–Sr": 3.23}, "lowest_mixture_of_other_formulas": [{"formula": "SrZr4N6", "space_group": "Cmcm", "share_of_atoms": 0.846, "formation_energy_eV_per_atom": -1.759, "structure_is_from": "Alexandria"}, {"formula": "ZrN", "space_group": "P6_3/mmc", "share_of_atoms": 0.154, "formation_energy_eV_per_atom": -1.953, "structure_is_from": "our own calculations"}], "energy_above_that_mixture_meV_per_atom": -11}, "structure": {"cell": {"a": 3.229, "b": 10.808, "c": 19.725}, "sites": [["Sr", "4c", 0, 0.2183, 0.25], ["Zr", "4a", 0, 0, 0], ["Zr", "8f", 0, 0.2615, 0.5767], ["Zr", "8f", 0, 0.4725, 0.1548], ["N", "4c", 0, 0.5403, 0.25], ["N", "8f", 0, 0.0948, 0.102], ["N", "8f", 0, 0.1615, 0.6642], ["N", "8f", 0, 0.3644, 0.0328]], "relaxed_in": "r²SCAN", "before_relaxation": {"source": "a calculated one from the Alexandria database", "space_group": "Cmcm", "cell": {"a": 3.248, "b": 10.89, "c": 19.869}, "sites": [["Sr", "4c", 0, 0.2184, 0.25], ["Zr", "4a", 0, 0, 0], ["Zr", "8f", 0, 0.2614, 0.5768], ["Zr", "8f", 0, 0.4733, 0.1545], ["N", "4c", 0, 0.5412, 0.25], ["N", "8f", 0, 0.0951, 0.1022], ["N", "8f", 0, 0.1615, 0.6647], ["N", "8f", 0, 0.3649, 0.0328]]}}, "notes_on_the_results": {"notes": ["Through its 8 N, Sr shares faces with 2 Sr, edges with 10 Zr, and corners with 6 Zr. Through its 6 N, Zr1 shares edges with 12 Zr, and corners with 2 Sr and 4 Zr (Zr–N–Zr 174°). Through its 6 N, Zr2 shares edges with 2 Sr and 10 Zr, and corners with 5 Zr (Zr–N–Zr 165 to 179°). Through its 6 N, Zr3 shares edges with 3 Sr and 7 Zr, and corners with 2 Sr and 4 Zr (Zr–N–Zr 137 to 179°).", "The ZrN in the mixture lies 16 meV per atom below a measured form, which is in space group Fm-3m (COD 1538058).", "No lower state came from starting with parallel spins."]}, "run_times": {"relaxation_and_ground_state": ["The learned potential PET-MAD, first guess at the structure, which DFT may not use (26 atoms): 14 s on 4 vCPUs (AMD EPYC).", "r²SCAN single point, 2 runs (26 atoms): 19 s (96 k-points, light settings) and 30 s (40 k-points, spin-polarised) on 4 vCPUs (AMD EPYC).", "r²SCAN single point, 3 runs (26 atoms): from 10 s (96 k-points, spin-polarised, light settings) to 22 s (300 k-points) on 16 vCPUs (AMD EPYC), summing to 48 s.", "r²SCAN relaxation (26 atoms, 160 k-points, 6 steps): 23 s on 16 vCPUs (AMD EPYC).", "r²SCAN single point with band energies (26 atoms, 160 k-points, bands at 146 k-points): 22 s on 16 vCPUs (AMD EPYC).", "Together these used 29 vCPU-minutes."]}}